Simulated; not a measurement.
{"material": "YPt₂ on c-BN(001)", "family": "contacts to nitride semiconductors", "design": {"semiconductor": "c-BN", "face": "(001)", "contact": "YPt2"}, "name": "YPt₂ on c-BN(001)", "semiconductor": "c-BN", "semiconductor_face": "(001)", "contact": "YPt2", "contact_structure": "relaxed from COD 2310882", "contact_space_group": "Fd-3m", "spin": "none, so any magnetic order is left out", "terminating_element": null, "segregated_element": null, "method": "Periodic cells of alternating semiconductor and contact, each with two interfaces and its own orientation of the contact, which takes the strain. The learned potential PET-MAD chose each cell's endings and arrangement. Our DFT code then relaxed all but the semiconductor's middle in r²SCAN (PAW, 480 eV). A barrier joins r²SCAN's Fermi level to the bulk's HSE06 band edges through the electrostatic potential in that middle, with spin–orbit coupling in the valence edge. It and the interface energy are means of the cell's two interfaces. The interface energy is against the bulk semiconductor and the strained contact, whose strain energy is the learned potential's, at the chemical potentials given, which are in the middle of any range that is left free, and against the pure element for any added atoms. That with no reservoir has each cell at the potentials that favour it least, of those that the two crystals allow. A relaxation has settled once its forces are under 0.12 eV/Å and the next step promises under 0.03 eV, or once they are under 0.35 eV/Å and two steps have gained under 0.03 eV.", "check_against_measurements": {"summary": "This method failed its comparison with measurements on such contacts. Against published electron barriers of 13 contacts on GaN and AlN, it was 1.16 eV off (root mean square), though studies of n-type and p-type layers differ by more than that among themselves. Within one study, the difference between two contacts was 1.00 eV off, which is worse than the 0.42 eV of predicting none. AlGaN₂, BN, most compounds and interface energies are unchecked. That comparison came before the search was made to favour stoichiometric faces, and a rerun of most of its cases was still worse than predicting none. The calculated gaps of GaN and AlN are 3.15 and 5.61 eV, against a measured 3.43 (Liu et al., MRS Proceedings) and 6.02 (Physical Review B 82, 075208, 2010). So these values are this method's, and aren't known to be a real contact's.", "properties": {}}, "notes": ["every interface is clean and at 0 K; the search lets the outer 3 to 4 Å of each crystal mix, which for a reactive metal can take up most or all of the contact, as that may be only 11 Å thick", "the search is short and can miss the lowest arrangement, and the barriers have no image lowering or band bending", "the k-mesh is shifted to leave out the zone's centre, so states at a band's very edge aren't sampled; a negative barrier means that the Fermi level lies in the band, and its size is rough", "VASP supplied the band edges' small steps from the k-mesh to the true extrema, and the spin–orbit shift", "in choosing the cells, any more or less N than a stoichiometric face has was priced at whichever end of the semiconductor's range of chemical potentials favours it least"], "electron_barrier_eV": 4.3, "hole_barrier_eV": 1.48, "hse06_band_gap_eV": 5.78, "interface_energy_J_per_m2": 3.17, "interface_energy_with_no_reservoir_J_per_m2": 3.47, "values_are": "means over the cells", "cells_without_a_result": 0, "barrier_standard_error_eV": 0.23, "barrier_standard_error_is": "from these cells' scatter", "chemical_potentials_against_the_elements_eV": {"B": -1.32, "N": -1.32, "Y": -1.78, "Pt": -0.89}, "cells": [{"contact_face": "(100)", "contact_strains_percent": [5.7, 5.7], "area_angstrom2": 32.6, "formula": "B50N50Pt16Y9", "electron_barrier_eV": 4.01, "hole_barrier_eV": 1.77, "interface_energy_J_per_m2": 2.91, "rough_electron_barriers_at_the_semiconductors_upper_and_lower_faces_from_the_field_in_its_middle_eV": [4.27, 3.75], "k_mesh": [6, 6, 1], "largest_force_eV_per_angstrom": 0.344, "relaxation_settled": true, "thickest_mixed_layer_angstrom": 0.0, "contact_atoms": 25, "contact_atoms_over_3.6_angstrom_from_the_semiconductors": 17, "structure_from_the_learned_potential": {"lattice_angstrom": [[2.555, 5.11, 0.0], [-5.11, 2.555, 0.0], [1.255, -3.281, 33.911]], "species": ["Pt", "Pt", "Y", "Pt", "Pt", "Y", "B", "B", "B", "N", "N", "N", "N", "N", "B", "B", "B", "B", "B", "N", "N", "N", "N", "N", "B", "B", "B", "B", "B", "N", "N", "N", "N", "N", "B", "B", "B", "B", "B", "N", "N", "N", "N", "N", "B", "B", "B", "B", "B", "N", "N", "N", "N", "N", "B", "B", "B", "B", "B", "N", "N", "N", "N", "N", "B", "B", "B", "B", "B", "N", "N", "N", "N", "N", "B", "B", "B", "B", "B", "N", "N", "N", "N", "N", "B", "B", "B", "B", "B", "N", "N", "N", "N", "N", "B", "B", "B", "B", "B", "N", "N", "N", "N", "N", "B", "B", "Y", "Y", "Pt", "Pt", "Pt", "Pt", "Y", "Pt", "Pt", "Y", "Pt", "Pt", "Y", "Pt", "Pt", "Y", "Pt", "Pt", "Y"], "cartesian_positions_angstrom": [[-1.633, 2.441, -12.535], [-0.951, 5.22, -12.547], [-5.09, 2.572, -11.722], [0.127, 3.52, -10.683], [-2.688, 4.156, -10.676], [-2.556, 1.277, -9.588], [-1.282, 3.834, -8.938], [1.131, 3.801, -8.908], [-3.698, 3.871, -8.909], [1.268, 5.015, -8.129], [-3.831, 2.658, -8.127], [-3.836, 5.113, -8.103], [-1.255, 5.062, -8.101], [-1.301, 2.606, -8.102], [-2.559, 7.663, -7.268], [-2.555, 2.581, -7.204], [-0.0, 5.085, -7.2], [-0.044, 2.542, -7.2], [-2.511, 5.127, -7.2], [-2.557, 1.279, -6.318], [-2.536, 6.392, -6.316], [-0.02, 1.273, -6.322], [-2.556, 3.844, -6.29], [0.006, 3.82, -6.289], [-1.282, 1.276, -5.414], [-1.272, 6.393, -5.405], [-3.84, 3.837, -5.407], [1.286, 3.832, -5.405], [-1.274, 3.835, -5.398], [1.278, 5.113, -4.515], [-1.279, 2.556, -4.513], [-3.835, 2.558, -4.508], [-1.273, 5.11, -4.509], [-3.832, 5.113, -4.514], [0.003, 5.111, -3.606], [-2.554, 2.555, -3.606], [-2.555, 5.11, -3.608], [-0.002, 0.001, -3.607], [0.004, 2.554, -3.608], [0.0, 6.387, -2.71], [-2.555, 3.832, -2.71], [-2.555, 6.387, -2.71], [0.0, 1.278, -2.71], [0.0, 3.832, -2.71], [1.278, 3.832, -1.807], [-1.278, 1.278, -1.807], [-1.278, 3.832, -1.807], [-1.278, 6.387, -1.807], [-3.832, 3.832, -1.807], [1.278, 5.11, -0.903], [-1.278, 2.555, -0.903], [-1.278, 5.11, -0.903], [-3.832, 2.555, -0.903], [-3.832, 5.11, -0.903], [-2.555, 5.11, 0.0], [0.0, 0.0, 0.0], [0.0, 2.555, 0.0], [0.0, 5.11, 0.0], [-2.555, 2.555, 0.0], [-2.555, 6.387, 0.903], [0.0, 1.278, 0.903], [0.0, 3.832, 0.903], [0.0, 6.387, 0.903], [-2.555, 3.832, 0.903], [-1.278, 3.832, 1.807], [-1.278, 6.387, 1.807], [-3.832, 3.832, 1.807], [1.278, 3.832, 1.807], [-1.278, 1.278, 1.807], [-1.278, 5.11, 2.71], [-3.832, 2.555, 2.71], [-3.832, 5.11, 2.71], [1.278, 5.11, 2.71], [-1.278, 2.555, 2.71], [0.0, 2.55, 3.611], [0.003, 5.108, 3.618], [-2.557, 2.551, 3.611], [-2.554, 5.108, 3.61], [0.001, -0.002, 3.616], [-0.007, 1.28, 4.513], [-2.556, 6.381, 4.511], [-0.003, 3.824, 4.511], [-2.56, 3.83, 4.505], [-2.559, 1.276, 4.518], [-1.282, 6.371, 5.414], [-3.837, 3.837, 5.406], [-1.282, 3.826, 5.411], [1.278, 3.834, 5.416], [-1.28, 1.273, 5.427], [-3.845, 2.555, 6.286], [-1.276, 5.086, 6.308], [-1.29, 2.559, 6.313], [1.276, 2.563, 6.308], [1.276, 5.102, 6.321], [-2.573, 2.553, 7.195], [-5.112, 2.554, 7.211], [-2.553, 5.097, 7.222], [0.007, 5.054, 7.266], [-0.006, 2.6, 7.257], [-2.66, 3.831, 8.112], [-2.454, 6.38, 8.102], [-2.566, 1.286, 8.099], [0.001, 1.271, 8.127], [0.002, 3.824, 8.144], [-1.219, 6.333, 8.848], [-3.891, 3.859, 8.893], [1.382, 4.647, 9.794], [-1.372, 2.816, 9.651], [-1.08, 5.983, 10.849], [-4.108, 3.82, 10.924], [-0.037, 3.677, 12.195], [2.709, 2.267, 12.73], [-2.355, 1.868, 13.15], [0.472, 1.846, 14.16], [1.846, 4.277, 14.251], [-1.094, 4.371, 15.126], [1.332, -0.032, 15.901], [-1.311, 1.079, 16.031], [1.347, 2.998, 16.861], [-0.801, 5.76, 17.81], [-1.816, 3.082, 17.75], [-0.044, 0.509, 18.672], [0.074, 3.928, 19.574], [2.412, 2.28, 19.6], [-2.568, 1.863, 20.412]]}, "structure_relaxed_in_r2scan": {"lattice_angstrom": [[2.555, 5.11, 0.0], [-5.11, 2.555, 0.0], [1.228, -3.213, 33.835]], "species": ["Pt", "Pt", "Y", "Pt", "Pt", "Y", "B", "B", "B", "N", "N", "N", "N", "N", "B", "B", "B", "B", "B", "N", "N", "N", "N", "N", "B", "B", "B", "B", "B", "N", "N", "N", "N", "N", "B", "B", "B", "B", "B", "N", "N", "N", "N", "N", "B", "B", "B", "B", "B", "N", "N", "N", "N", "N", "B", "B", "B", "B", "B", "N", "N", "N", "N", "N", "B", "B", "B", "B", "B", "N", "N", "N", "N", "N", "B", "B", "B", "B", "B", "N", "N", "N", "N", "N", "B", "B", "B", "B", "B", "N", "N", "N", "N", "N", "B", "B", "B", "B", "B", "N", "N", "N", "N", "N", "B", "B", "Y", "Y", "Pt", "Pt", "Pt", "Pt", "Y", "Pt", "Pt", "Y", "Pt", "Pt", "Y", "Pt", "Pt", "Y", "Pt", "Pt", "Y"], "cartesian_positions_angstrom": [[-1.692, 2.446, -12.494], [-0.907, 5.195, -12.513], [-5.073, 2.563, -11.732], [0.127, 3.444, -10.662], [-2.712, 4.216, -10.685], [-2.552, 1.274, -9.587], [-1.281, 3.837, -8.938], [1.15, 3.808, -8.916], [-3.696, 3.863, -8.914], [1.285, 5.024, -8.155], [-3.837, 2.644, -8.154], [-3.828, 5.114, -8.114], [-1.27, 5.068, -8.129], [-1.295, 2.605, -8.13], [-2.554, 7.663, -7.271], [-2.55, 2.583, -7.219], [-0.007, 5.08, -7.22], [-0.042, 2.537, -7.217], [-2.514, 5.131, -7.208], [-2.557, 1.277, -6.341], [-2.539, 6.393, -6.342], [-0.015, 1.273, -6.342], [-2.552, 3.845, -6.31], [0.006, 3.817, -6.305], [-1.277, 1.279, -5.43], [-1.28, 6.388, -5.43], [-3.835, 3.841, -5.427], [1.29, 3.834, -5.424], [-1.276, 3.828, -5.409], [1.283, 5.114, -4.524], [-1.279, 2.553, -4.52], [-3.83, 2.556, -4.528], [-1.27, 5.109, -4.519], [-3.828, 5.115, -4.52], [0.007, 5.11, -3.616], [-2.553, 2.557, -3.617], [-2.55, 5.11, -3.614], [0.005, 0.001, -3.616], [-0.001, 2.554, -3.618], [0.0, 6.387, -2.71], [-2.555, 3.832, -2.71], [-2.555, 6.387, -2.71], [0.0, 1.278, -2.71], [0.0, 3.832, -2.71], [1.278, 3.832, -1.807], [-1.278, 1.278, -1.807], [-1.278, 3.832, -1.807], [-1.278, 6.387, -1.807], [-3.832, 3.832, -1.807], [1.278, 5.11, -0.903], [-1.278, 2.555, -0.903], [-1.278, 5.11, -0.903], [-3.832, 2.555, -0.903], [-3.832, 5.11, -0.903], [-2.555, 5.11, 0.0], [0.0, 0.0, 0.0], [0.0, 2.555, 0.0], [0.0, 5.11, 0.0], [-2.555, 2.555, 0.0], [-2.555, 6.387, 0.903], [0.0, 1.278, 0.903], [0.0, 3.832, 0.903], [0.0, 6.387, 0.903], [-2.555, 3.832, 0.903], [-1.278, 3.832, 1.807], [-1.278, 6.387, 1.807], [-3.832, 3.832, 1.807], [1.278, 3.832, 1.807], [-1.278, 1.278, 1.807], [-1.278, 5.11, 2.71], [-3.832, 2.555, 2.71], [-3.832, 5.11, 2.71], [1.278, 5.11, 2.71], [-1.278, 2.555, 2.71], [0.0, 2.553, 3.612], [0.0, 5.106, 3.612], [-2.554, 2.548, 3.619], [-2.555, 5.104, 3.611], [-0.001, 0.003, 3.614], [-0.003, 1.281, 4.516], [-2.558, 6.383, 4.509], [-0.009, 3.829, 4.511], [-2.558, 3.83, 4.515], [-2.551, 1.264, 4.52], [-1.278, 6.373, 5.414], [-3.837, 3.842, 5.415], [-1.28, 3.83, 5.423], [1.271, 3.827, 5.417], [-1.276, 1.28, 5.433], [-3.841, 2.553, 6.297], [-1.289, 5.091, 6.322], [-1.286, 2.56, 6.333], [1.275, 2.564, 6.322], [1.285, 5.104, 6.329], [-2.578, 2.557, 7.198], [-5.1, 2.558, 7.213], [-2.565, 5.1, 7.236], [0.0, 5.062, 7.253], [0.003, 2.592, 7.258], [-2.67, 3.834, 8.123], [-2.462, 6.374, 8.109], [-2.56, 1.275, 8.124], [0.0, 1.273, 8.156], [0.007, 3.831, 8.149], [-1.231, 6.332, 8.835], [-3.887, 3.86, 8.916], [1.388, 4.699, 9.733], [-1.363, 2.836, 9.622], [-1.067, 6.013, 10.84], [-4.103, 3.86, 10.962], [-0.039, 3.687, 12.082], [2.77, 2.31, 12.793], [-2.369, 1.939, 13.154], [0.477, 1.823, 14.03], [1.758, 4.333, 14.232], [-0.999, 4.382, 15.098], [1.16, 0.065, 15.944], [-1.402, 1.279, 15.872], [1.397, 2.948, 16.787], [-0.774, 5.797, 17.753], [-1.89, 3.145, 17.711], [-0.181, 0.581, 18.57], [0.044, 3.914, 19.493], [2.442, 2.371, 19.582], [-2.667, 1.966, 20.314]]}}, {"contact_face": "(110)", "contact_strains_percent": [0.2, -5.5], "area_angstrom2": 39.2, "formula": "B54N54Pt17Y9", "electron_barrier_eV": 4.13, "hole_barrier_eV": 1.65, "interface_energy_J_per_m2": 3.46, "rough_electron_barriers_at_the_semiconductors_upper_and_lower_faces_from_the_field_in_its_middle_eV": [3.93, 4.34], "k_mesh": [6, 4, 1], "largest_force_eV_per_angstrom": 0.303, "relaxation_settled": true, "thickest_mixed_layer_angstrom": 0.0, "contact_atoms": 26, "contact_atoms_over_3.6_angstrom_from_the_semiconductors": 17, "structure_from_the_learned_potential": {"lattice_angstrom": [[5.11, 0.0, 0.0], [0.0, 7.665, 0.0], [-1.537, -1.484, 29.319]], "species": ["Pt", "Y", "Y", "Pt", "Pt", "Pt", "Pt", "Pt", "Y", "Y", "B", "B", "B", "N", "N", "N", "N", "N", "N", "B", "B", "B", "B", "B", "B", "N", "N", "N", "N", "N", "N", "B", "B", "B", "B", "B", "B", "N", "N", "N", "N", "N", "N", "B", "B", "B", "B", "B", "B", "N", "N", "N", "N", "N", "N", "B", "B", "B", "B", "B", "B", "N", "N", "N", "N", "N", "N", "B", "B", "B", "B", "B", "B", "N", "N", "N", "N", "N", "N", "B", "B", "B", "B", "B", "B", "N", "N", "N", "N", "N", "N", "B", "B", "B", "B", "B", "B", "N", "N", "N", "N", "N", "N", "B", "B", "B", "B", "B", "B", "N", "N", "N", "N", "N", "N", "B", "B", "B", "Y", "Pt", "Pt", "Pt", "Pt", "Y", "Y", "Pt", "Pt", "Pt", "Pt", "Y", "Y", "Pt", "Pt", "Pt"], "cartesian_positions_angstrom": [[4.214, 6.128, -11.477], [2.914, 3.38, -11.314], [0.311, 1.115, -11.399], [1.658, 5.996, -11.294], [2.848, 0.467, -10.189], [0.267, 4.996, -9.225], [1.412, 2.536, -8.94], [3.983, 2.396, -8.833], [2.832, 5.112, -8.201], [1.106, 0.014, -7.758], [0.133, 5.087, -7.118], [0.024, 2.572, -7.108], [2.59, 2.513, -7.098], [2.498, 6.38, -6.357], [5.088, 6.286, -6.331], [0.048, 3.832, -6.319], [2.598, 3.752, -6.302], [2.531, 1.318, -6.293], [0.014, 1.371, -6.278], [3.768, 6.388, -5.517], [3.821, 1.254, -5.444], [1.308, 6.365, -5.447], [1.343, 3.826, -5.397], [1.289, 1.298, -5.39], [3.829, 3.824, -5.385], [3.826, 7.65, -4.54], [3.824, 5.105, -4.519], [1.263, -0.004, -4.515], [1.294, 5.097, -4.509], [3.849, 2.549, -4.492], [1.294, 2.562, -4.484], [2.552, -0.002, -3.623], [2.572, 2.559, -3.599], [2.565, 5.108, -3.609], [5.103, -0.004, -3.622], [5.121, 2.556, -3.602], [5.109, 5.112, -3.618], [2.555, 1.278, -2.71], [2.555, 3.832, -2.71], [2.555, 6.387, -2.71], [5.11, 1.278, -2.71], [5.11, 3.832, -2.71], [5.11, 6.387, -2.71], [3.832, 6.387, -1.807], [3.832, 1.278, -1.807], [3.832, 3.832, -1.807], [1.278, 6.387, -1.807], [1.278, 1.278, -1.807], [1.278, 3.832, -1.807], [3.832, 7.665, -0.903], [3.832, 2.555, -0.903], [3.832, 5.11, -0.903], [1.278, 7.665, -0.903], [1.278, 2.555, -0.903], [1.278, 5.11, -0.903], [0.0, 5.11, 0.0], [0.0, 0.0, 0.0], [0.0, 2.555, 0.0], [2.555, 5.11, 0.0], [2.555, 0.0, 0.0], [2.555, 2.555, 0.0], [0.0, 6.387, 0.903], [0.0, 1.278, 0.903], [0.0, 3.832, 0.903], [2.555, 6.387, 0.903], [2.555, 1.278, 0.903], [2.555, 3.832, 0.903], [1.278, 3.832, 1.807], [1.278, 6.387, 1.807], [1.278, 1.278, 1.807], [3.832, 3.832, 1.807], [3.832, 6.387, 1.807], [3.832, 1.278, 1.807], [1.278, 5.11, 2.71], [1.278, 7.665, 2.71], [1.278, 2.555, 2.71], [3.832, 5.11, 2.71], [3.832, 7.665, 2.71], [3.832, 2.555, 2.71], [2.559, 2.559, 3.611], [2.556, 5.114, 3.609], [2.557, 0.001, 3.61], [-0.002, 2.553, 3.611], [0.001, 5.111, 3.609], [-0.001, -0.005, 3.608], [2.562, 3.836, 4.51], [0.004, 3.831, 4.508], [2.552, 6.394, 4.512], [5.109, 6.39, 4.513], [2.552, 1.276, 4.509], [5.104, 1.27, 4.51], [1.283, 3.83, 5.399], [3.839, 3.845, 5.403], [1.277, 6.392, 5.41], [3.828, 1.272, 5.412], [1.276, 1.271, 5.414], [3.831, 6.385, 5.417], [1.276, 5.107, 6.277], [3.839, 2.574, 6.297], [1.28, 2.542, 6.308], [1.277, 0.008, 6.325], [3.832, 5.11, 6.32], [3.829, 7.654, 6.327], [2.582, 2.569, 7.207], [5.093, 2.57, 7.21], [2.522, 5.104, 7.207], [0.033, 5.107, 7.205], [5.102, 7.643, 7.249], [2.56, 7.64, 7.256], [2.502, 3.845, 8.102], [0.066, 3.846, 8.098], [2.638, 1.285, 8.119], [5.027, 1.285, 8.12], [0.056, 6.362, 8.104], [2.495, 6.356, 8.119], [1.282, 3.484, 8.78], [3.831, 1.418, 8.922], [1.268, 6.456, 8.898], [3.843, 5.063, 9.579], [1.275, 1.642, 9.721], [3.834, 2.195, 10.82], [1.261, 6.599, 10.938], [2.629, 4.621, 12.29], [3.862, 7.412, 12.193], [1.282, 1.93, 12.463], [0.073, 4.571, 12.535], [1.394, 6.645, 13.656], [3.762, 2.717, 13.853], [-0.15, 0.646, 15.062], [1.243, 3.585, 15.275], [3.804, 5.61, 15.024], [2.406, 0.872, 15.313], [3.94, 2.545, 16.73], [1.218, 6.369, 16.379]]}, "structure_relaxed_in_r2scan": {"lattice_angstrom": [[5.11, 0.0, 0.0], [0.0, 7.665, 0.0], [-2.123, -0.725, 29.441]], "species": ["Pt", "Y", "Y", "Pt", "Pt", "Pt", "Pt", "Pt", "Y", "Y", "B", "B", "B", "N", "N", "N", "N", "N", "N", "B", "B", "B", "B", "B", "B", "N", "N", "N", "N", "N", "N", "B", "B", "B", "B", "B", "B", "N", "N", "N", "N", "N", "N", "B", "B", "B", "B", "B", "B", "N", "N", "N", "N", "N", "N", "B", "B", "B", "B", "B", "B", "N", "N", "N", "N", "N", "N", "B", "B", "B", "B", "B", "B", "N", "N", "N", "N", "N", "N", "B", "B", "B", "B", "B", "B", "N", "N", "N", "N", "N", "N", "B", "B", "B", "B", "B", "B", "N", "N", "N", "N", "N", "N", "B", "B", "B", "B", "B", "B", "N", "N", "N", "N", "N", "N", "B", "B", "B", "Y", "Pt", "Pt", "Pt", "Pt", "Y", "Y", "Pt", "Pt", "Pt", "Pt", "Y", "Y", "Pt", "Pt", "Pt"], "cartesian_positions_angstrom": [[4.913, 5.415, -11.857], [3.735, 2.758, -11.222], [1.128, 0.454, -11.323], [2.324, 5.269, -11.324], [3.732, -0.291, -10.226], [0.472, 5.295, -9.223], [1.19, 2.644, -9.059], [3.743, 1.885, -8.718], [2.98, 4.982, -8.147], [1.194, 0.052, -7.723], [0.224, 5.156, -7.121], [-0.026, 2.549, -7.175], [2.575, 2.513, -7.064], [2.533, 6.367, -6.372], [5.113, 6.314, -6.326], [0.002, 3.857, -6.394], [2.553, 3.75, -6.293], [2.524, 1.316, -6.278], [-0.003, 1.374, -6.294], [3.794, 6.386, -5.505], [3.822, 1.26, -5.437], [1.319, 6.367, -5.445], [1.318, 3.837, -5.392], [1.269, 1.305, -5.377], [3.811, 3.828, -5.391], [3.827, 7.656, -4.548], [3.828, 5.104, -4.531], [1.269, -0.006, -4.517], [1.286, 5.102, -4.515], [3.838, 2.553, -4.497], [1.265, 2.579, -4.487], [2.554, 0.0, -3.627], [2.557, 2.56, -3.597], [2.564, 5.107, -3.616], [5.102, -0.009, -3.63], [5.103, 2.561, -3.593], [5.106, 5.108, -3.622], [2.555, 1.278, -2.71], [2.555, 3.832, -2.71], [2.555, 6.387, -2.71], [5.11, 1.278, -2.71], [5.11, 3.832, -2.71], [5.11, 6.387, -2.71], [3.832, 6.387, -1.807], [3.832, 1.278, -1.807], [3.832, 3.832, -1.807], [1.278, 6.387, -1.807], [1.278, 1.278, -1.807], [1.278, 3.832, -1.807], [3.832, 7.665, -0.903], [3.832, 2.555, -0.903], [3.832, 5.11, -0.903], [1.278, 7.665, -0.903], [1.278, 2.555, -0.903], [1.278, 5.11, -0.903], [0.0, 5.11, 0.0], [0.0, 0.0, 0.0], [0.0, 2.555, 0.0], [2.555, 5.11, 0.0], [2.555, 0.0, 0.0], [2.555, 2.555, 0.0], [0.0, 6.387, 0.903], [0.0, 1.278, 0.903], [0.0, 3.832, 0.903], [2.555, 6.387, 0.903], [2.555, 1.278, 0.903], [2.555, 3.832, 0.903], [1.278, 3.832, 1.807], [1.278, 6.387, 1.807], [1.278, 1.278, 1.807], [3.832, 3.832, 1.807], [3.832, 6.387, 1.807], [3.832, 1.278, 1.807], [1.278, 5.11, 2.71], [1.278, 7.665, 2.71], [1.278, 2.555, 2.71], [3.832, 5.11, 2.71], [3.832, 7.665, 2.71], [3.832, 2.555, 2.71], [2.554, 2.558, 3.614], [2.552, 5.112, 3.611], [2.561, -0.004, 3.612], [0.001, 2.552, 3.612], [0.003, 5.112, 3.614], [-0.006, -0.0, 3.612], [2.552, 3.835, 4.512], [-0.001, 3.829, 4.51], [2.558, 6.389, 4.516], [5.108, 6.393, 4.516], [2.555, 1.274, 4.513], [5.11, 1.274, 4.518], [1.276, 3.833, 5.404], [3.831, 3.842, 5.41], [1.279, 6.394, 5.414], [3.831, 1.27, 5.418], [1.279, 1.272, 5.424], [3.833, 6.383, 5.429], [1.281, 5.11, 6.278], [3.837, 2.568, 6.315], [1.273, 2.542, 6.321], [1.278, 0.011, 6.341], [3.832, 5.104, 6.331], [3.829, 7.656, 6.336], [2.577, 2.568, 7.208], [5.09, 2.564, 7.214], [2.519, 5.114, 7.205], [0.039, 5.117, 7.198], [5.096, 7.639, 7.254], [2.567, 7.642, 7.261], [2.505, 3.843, 8.119], [0.057, 3.843, 8.112], [2.632, 1.294, 8.136], [5.036, 1.288, 8.133], [0.045, 6.366, 8.124], [2.514, 6.365, 8.132], [1.28, 3.479, 8.765], [3.836, 1.449, 8.909], [1.275, 6.459, 8.908], [3.845, 5.071, 9.573], [1.277, 1.602, 9.725], [3.841, 2.208, 10.836], [1.279, 6.521, 10.949], [2.656, 4.65, 12.373], [3.895, 7.482, 12.166], [1.296, 2.022, 12.466], [0.092, 4.647, 12.619], [1.486, 6.73, 13.659], [3.761, 2.769, 13.927], [-0.037, 0.73, 15.013], [1.28, 3.592, 15.313], [3.849, 5.726, 15.02], [2.533, 0.872, 15.448], [4.149, 2.48, 16.874], [1.201, 6.445, 16.446]]}}, {"contact_face": "(100)", "contact_strains_percent": [-5.5, -5.5], "area_angstrom2": 26.1, "formula": "B40N40Pt15Y7", "electron_barrier_eV": 4.75, "hole_barrier_eV": 1.04, "interface_energy_J_per_m2": 3.13, "rough_electron_barriers_at_the_semiconductors_upper_and_lower_faces_from_the_field_in_its_middle_eV": [4.67, 4.82], "k_mesh": [6, 6, 1], "largest_force_eV_per_angstrom": 0.251, "relaxation_settled": true, "thickest_mixed_layer_angstrom": 0.0, "contact_atoms": 22, "contact_atoms_over_3.6_angstrom_from_the_semiconductors": 16, "structure_from_the_learned_potential": {"lattice_angstrom": [[5.11, 0.0, 0.0], [0.0, 5.11, 0.0], [0.402, -0.777, 35.006]], "species": ["Y", "Pt", "Pt", "Pt", "Pt", "Y", "B", "B", "N", "N", "N", "N", "B", "B", "B", "B", "N", "N", "N", "N", "B", "B", "B", "B", "N", "N", "N", "N", "B", "B", "B", "B", "N", "N", "N", "N", "B", "B", "B", "B", "N", "N", "N", "N", "B", "B", "B", "B", "N", "N", "N", "N", "B", "B", "B", "B", "N", "N", "N", "N", "B", "B", "B", "B", "N", "N", "N", "N", "B", "B", "B", "B", "N", "N", "N", "N", "B", "B", "B", "B", "N", "N", "N", "N", "B", "B", "Y", "Pt", "Pt", "Pt", "Y", "Pt", "Pt", "Y", "Pt", "Pt", "Y", "Pt", "Pt", "Y", "Pt", "Pt"], "cartesian_positions_angstrom": [[-0.004, 2.884, -13.017], [3.826, 0.366, -12.671], [1.279, 0.348, -12.676], [2.553, 3.859, -10.787], [-0.001, 4.206, -10.618], [2.556, 1.295, -9.581], [3.845, 3.823, -8.92], [1.264, 3.824, -8.921], [1.294, 2.604, -8.114], [3.813, 5.054, -8.107], [3.815, 2.601, -8.112], [1.299, 5.052, -8.104], [0.002, 2.532, -7.269], [5.111, 0.014, -7.268], [2.558, 5.083, -7.206], [2.555, 2.573, -7.209], [5.11, 1.274, -6.336], [2.554, 1.273, -6.312], [0.003, 3.828, -6.311], [2.558, 3.828, -6.274], [3.839, 1.276, -5.427], [1.273, 1.275, -5.425], [3.848, 3.828, -5.412], [1.27, 3.829, -5.414], [3.839, 2.547, -4.508], [1.273, 2.549, -4.511], [3.838, 0.002, -4.511], [1.273, 0.0, -4.511], [2.556, 2.552, -3.617], [2.557, 0.003, -3.617], [5.113, 2.552, -3.611], [5.112, 0.003, -3.612], [2.555, 3.832, -2.71], [2.555, 1.278, -2.71], [5.11, 3.832, -2.71], [5.11, 1.278, -2.71], [3.832, 1.278, -1.807], [3.832, 3.832, -1.807], [1.278, 1.278, -1.807], [1.278, 3.832, -1.807], [3.832, 2.555, -0.903], [3.832, 5.11, -0.903], [1.278, 2.555, -0.903], [1.278, 5.11, -0.903], [0.0, 0.0, 0.0], [0.0, 2.555, 0.0], [2.555, 0.0, 0.0], [2.555, 2.555, 0.0], [0.0, 1.278, 0.903], [0.0, 3.832, 0.903], [2.555, 1.278, 0.903], [2.555, 3.832, 0.903], [1.278, 3.832, 1.807], [1.278, 1.278, 1.807], [3.832, 3.832, 1.807], [3.832, 1.278, 1.807], [1.278, 5.11, 2.71], [1.278, 2.555, 2.71], [3.832, 5.11, 2.71], [3.832, 2.555, 2.71], [2.558, 2.554, 3.611], [2.559, 0.0, 3.616], [-0.002, 2.556, 3.612], [-0.002, -0.002, 3.616], [5.103, 1.282, 4.508], [2.558, 1.282, 4.51], [5.104, 3.826, 4.51], [2.558, 3.827, 4.508], [1.276, 1.29, 5.409], [1.278, 3.826, 5.409], [3.833, 1.281, 5.424], [3.832, 3.825, 5.423], [1.277, 5.114, 6.273], [1.275, 2.557, 6.308], [3.836, -0.001, 6.312], [3.83, 2.552, 6.335], [2.535, 5.111, 7.198], [0.025, 5.11, 7.21], [2.571, 2.558, 7.262], [5.09, 2.557, 7.266], [2.503, 3.857, 8.1], [2.504, 1.258, 8.103], [0.054, 3.849, 8.111], [0.055, 1.262, 8.121], [1.28, 1.295, 8.912], [1.276, 3.823, 8.914], [3.837, 0.005, 9.576], [1.698, 2.507, 10.595], [1.265, 5.022, 10.814], [2.903, 1.135, 12.529], [0.199, 2.396, 12.832], [1.446, 4.686, 14.106], [3.992, 4.743, 14.461], [2.815, 2.151, 15.204], [0.321, 3.211, 16.122], [0.436, 0.647, 16.479], [2.934, 4.667, 17.367], [4.163, 2.116, 18.253], [1.597, 2.2, 18.357], [0.397, 4.764, 19.542], [2.939, 1.022, 20.423], [2.981, 3.563, 20.191]]}, "structure_relaxed_in_r2scan": {"lattice_angstrom": [[5.11, 0.0, 0.0], [0.0, 5.11, 0.0], [0.357, -0.635, 35.152]], "species": ["Y", "Pt", "Pt", "Pt", "Pt", "Y", "B", "B", "N", "N", "N", "N", "B", "B", "B", "B", "N", "N", "N", "N", "B", "B", "B", "B", "N", "N", "N", "N", "B", "B", "B", "B", "N", "N", "N", "N", "B", "B", "B", "B", "N", "N", "N", "N", "B", "B", "B", "B", "N", "N", "N", "N", "B", "B", "B", "B", "N", "N", "N", "N", "B", "B", "B", "B", "N", "N", "N", "N", "B", "B", "B", "B", "N", "N", "N", "N", "B", "B", "B", "B", "N", "N", "N", "N", "B", "B", "Y", "Pt", "Pt", "Pt", "Y", "Pt", "Pt", "Y", "Pt", "Pt", "Y", "Pt", "Pt", "Y", "Pt", "Pt"], "cartesian_positions_angstrom": [[-0.005, 2.773, -12.96], [3.817, 0.263, -12.759], [1.293, 0.257, -12.749], [2.552, 3.88, -10.788], [-0.006, 4.251, -10.642], [2.549, 1.311, -9.543], [3.861, 3.835, -8.89], [1.233, 3.832, -8.891], [1.284, 2.606, -8.127], [3.81, 5.069, -8.12], [3.811, 2.607, -8.128], [1.285, 5.066, -8.125], [-0.008, 2.538, -7.259], [5.104, 0.023, -7.25], [2.547, 5.083, -7.194], [2.55, 2.589, -7.2], [5.106, 1.283, -6.346], [2.554, 1.284, -6.329], [-0.002, 3.834, -6.323], [2.553, 3.829, -6.281], [3.836, 1.279, -5.423], [1.271, 1.283, -5.426], [3.841, 3.829, -5.415], [1.265, 3.834, -5.413], [3.838, 2.553, -4.511], [1.27, 2.555, -4.51], [3.835, -0.001, -4.517], [1.274, 0.006, -4.516], [2.555, 2.556, -3.618], [2.556, 0.0, -3.617], [5.11, 2.55, -3.61], [5.109, 0.006, -3.614], [2.555, 3.832, -2.71], [2.555, 1.278, -2.71], [5.11, 3.832, -2.71], [5.11, 1.278, -2.71], [3.832, 1.278, -1.807], [3.832, 3.832, -1.807], [1.278, 1.278, -1.807], [1.278, 3.832, -1.807], [3.832, 2.555, -0.903], [3.832, 5.11, -0.903], [1.278, 2.555, -0.903], [1.278, 5.11, -0.903], [0.0, 0.0, 0.0], [0.0, 2.555, 0.0], [2.555, 0.0, 0.0], [2.555, 2.555, 0.0], [0.0, 1.278, 0.903], [0.0, 3.832, 0.903], [2.555, 1.278, 0.903], [2.555, 3.832, 0.903], [1.278, 3.832, 1.807], [1.278, 1.278, 1.807], [3.832, 3.832, 1.807], [3.832, 1.278, 1.807], [1.278, 5.11, 2.71], [1.278, 2.555, 2.71], [3.832, 5.11, 2.71], [3.832, 2.555, 2.71], [2.559, 2.553, 3.613], [2.556, 0.001, 3.616], [-0.004, 2.551, 3.61], [-0.001, -0.004, 3.616], [5.103, 1.278, 4.512], [2.557, 1.28, 4.518], [5.111, 3.823, 4.512], [2.558, 3.828, 4.514], [1.272, 1.287, 5.41], [1.278, 3.819, 5.413], [3.834, 1.281, 5.428], [3.836, 3.828, 5.421], [1.275, 5.11, 6.284], [1.277, 2.551, 6.325], [3.839, -0.002, 6.33], [3.834, 2.556, 6.348], [2.532, 5.105, 7.19], [0.029, 5.106, 7.201], [2.57, 2.555, 7.25], [5.093, 2.555, 7.261], [2.511, 3.845, 8.118], [2.511, 1.26, 8.124], [0.046, 3.844, 8.123], [0.047, 1.264, 8.144], [1.282, 1.274, 8.892], [1.274, 3.83, 8.887], [3.843, -0.007, 9.54], [1.762, 2.5, 10.593], [1.272, 5.011, 10.801], [2.95, 1.059, 12.526], [0.186, 2.42, 12.792], [1.403, 4.684, 14.133], [3.956, 4.702, 14.49], [2.771, 2.124, 15.185], [0.288, 3.154, 16.12], [0.425, 0.603, 16.548], [2.879, 4.642, 17.378], [4.002, 2.068, 18.204], [1.442, 2.253, 18.493], [0.343, 4.834, 19.631], [2.887, 1.115, 20.541], [2.95, 3.651, 20.193]]}}], "notes_on_the_results": {"notes": ["the search could add or remove atoms at the chemical potentials given, as if from a reservoir, and the interface energy includes what that gained; had the two crystals been their only source, with pure elements left over, the same cells would give 3.47 J/m², or less if those elements reacted in turn"]}, "run_times": ["structure search with the learned potential PET-MAD, 3 runs (102 to 134 atoms): 473 to 951 s each on 16 vCPUs (AMD EPYC, Intel Xeon).", "r²SCAN relaxation in our DFT code, 3 runs (102 to 134 atoms): 92 to 476 s each on 16 vCPUs (AMD EPYC).", "r²SCAN single point in our DFT code (125 atoms): 293 s on 16 vCPUs (AMD EPYC).", "r²SCAN single point in our DFT code, 2 runs (102 to 134 atoms): 94 to 102 s each on 16 vCPUs (AMD EPYC, Intel Xeon)."]}